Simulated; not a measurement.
{"formula": "MnB", "space_group": "Pnma", "property": "vacancy", "of": {"defect": "B vacancy", "charge": 0}, "method": {"name": "r²SCAN supercell, relaxed in a fixed cell", "program": "dft", "known_error": "In 25 pure metals the vacancy's energy was 0.3 eV from the measured one on average and up to 1.1 eV off; no alloy or metallic compound was checked, and of magnetic compounds only two oxides, whose O vacancies were 0.3 and 0.9 eV too high."}, "notes": ["It is in a ferromagnetic supercell of 96 atoms that repeats every 9.9 Å.", "In the compound the chemical potential of B is at most its element's, and wherever it is lower, the vacancy costs less by as much.", "The remaining notes are on the crystal's structure and ground state.", "r²SCAN can give a metal moments that are too large, or that the real one lacks, and can choose the wrong order."], "values": {"formation_energy_with_its_atom_put_in_its_element_eV": 2.29, "the_same_with_no_atom_moved_eV": 2.4, "element_as": "α-rhombohedral B (space group R-3m)", "change_of_net_moment_muB": 2.0}, "structure": {"cell": {"a": 5.482, "b": 2.957, "c": 4.107}, "sites": [["Mn", "4c", 0.1748, 0.25, 0.1225], ["B", "4c", 0.0339, 0.25, 0.6161]], "relaxed_in": "r²SCAN", "starting_structure": "a measured one from the Crystallography Open Database"}, "ground_state": {"method": "r²SCAN", "program": "dft", "energy_above_hull_meV_per_atom": 0, "magnetic_order": "ferromagnetic"}, "notes_on_the_results": {"notes": ["Relaxing moves the nearest atoms: 2 B by 0.04 Å outwards on average; 2 Mn by 0.01 Å inwards on average.", "A learned potential (PET-OMat) gave DFT its first guess, and found no other low minimum by pushing the atoms around this vacancy."]}, "run_times": {"this_property": ["The learned potential PET-OMat, relaxations of a supercell with a vacancy (95 atoms, 1 defect position): 32 s on 16 vCPUs (AMD EPYC).", "r²SCAN relaxation in a fixed cell, 2 runs (3×3×3 k-mesh, spin-polarised, 4 steps): 2.5 min (95 atoms) and 2.5 min (96 atoms) on 16 vCPUs (AMD EPYC).", "r²SCAN single point, 3 runs (spin-polarised): from 12 s (8 atoms, 2,304 k-points) to 7.7 min (95 atoms, 192 k-points) on 16 vCPUs (AMD EPYC), summing to 9.9 min.", "r²SCAN single point (8 atoms, 324 k-points, spin-polarised): 10 s on 4 vCPUs (AMD EPYC).", "Together these used 4.1 vCPU-hours.", "Its runs, timed or not, include those on the perfect crystal, but not any shared ones behind its element's energy."]}}